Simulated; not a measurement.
{"film": "amorphous In–Si oxide (In:Si = 14:1)", "defect": "an oxygen vacancy", "series": "Oxygen vacancies in amorphous In–Si oxide (In:Si = 14:1), from site to site", "method": "Plane-wave PAW DFT in our DFT code, at the one k-point (¼, ¼, ¼) and at the film's own fixed lattice. r²SCAN found the structures, with the middle of a smooth cutoff at 330 eV in the searches and then at 540 eV. HSE06, DD-PBE0 and HISS are single points at those structures, at 510 eV. DD-PBE0 has 1/ε∞ = 0.252 of exact exchange, by the film's calculated ε∞, and HISS is a double range-separated hybrid. An even number of electrons was relaxed without spin, and then tested for a lower magnetic state in r²SCAN, but in the hybrids only at saddles with a narrow gap. \"HSE06, relaxed\" is no single point, but has each structure converged again in HSE06. At each charge DFT relaxed starting structures about the site, and for a full shell that stayed there a learned potential proposed more. The lowest form at the site was taken, which needn't be the lowest in the cell. Where hops were searched, it then settled, step by step, into any lower minimum that it reaches with its electrons kept, either over less than 0.2 eV or, if that minimum is no hop away, by a way no higher than its lowest hop. Values are for the settled form unless they say otherwise. A vacancy lies at that O site of the perfect film which is left over when all O are matched to those by the least movement, so it can move while trapped electrons stay on some of the same metals. An ionised one often settles at another site, and its main level then includes that move. Annealing, which wasn't done, would let an ionised one find lower sites and the glass close up further about it, and so raise its levels. Where no other start held two electrons, some moved metals or an O by 1 to 3 Å to make room for them, and how fast such a form arises is unknown. A formation energy has the Fermi level at the conduction edge, counts O from ½O₂ and H from ½H₂ at rest, and has Kumagai and Oba's correction for a charge's images. A level (q/q′) is the Fermi level at which those charges tie. Levels are counted from the same method's conduction edge in the perfect cell, with its atoms at rest, so a negative one is in the gap and a positive one in the band. That edge is at Γ, from a 2×2×2 mesh. Electrons that spread over more than a quarter of the atoms are the band's, and give no value. Atoms' shares and charges, lengths and harmonic wavenumbers are r²SCAN's. A free energy adds the ideal gas and three modes for each atom that comes or goes, and no other change in the film's vibrations or edges. To see whether the glass itself had relaxed, each full shell's form was undone, with any missing O put back in the best of up to 25 holes. A form one hop away wasn't, and may include such a gain. It's the end of one of the lowest few hops, and others may end lower. A metal counts as bonded to O and to H within 2.65 and 2.45 Å for In and 2.15 and 1.95 Å for Si. A bond to O is broken or made if it passes that by 0.15 Å on both sides. Coordinates are in Å from the O, the vacant site, the H or the middle of two H.", "film's_making": "The film is modelled by 6 cubic and periodic cells of 152 atoms, with no surface and no hydrogen of their own. They're fully oxidised (In at +3, Si at +4), so no cation dopes them, and they have no carriers. A learned potential cooled each from a melt, at 30 K/ps from 1,900 to 700 K, at no pressure. Its cations began mixed at random, and cells so small can't show whether they would separate. 1 more of this film's cells was dropped for beginning to crystallise. r²SCAN relaxed the cells to zero pressure, though a cube keeps a shear stress, mostly of 1 to 2 GPa, and aged them: it put a vacancy (neutral, and +2) or a proton at each O, or a hydride beside each metal atom, relaxed, undid that and relaxed again, and kept forms that were over 0.04 eV lower with no O–O or metal–metal bond. A wider search can still find lower ones. A sputtered or ALD film isn't made so, and its structure may differ.", "known_errors": "A random sample of defects was repeated, across some tens of amorphous oxides of In or Sn with various other cations. At the same structures, 34 r²SCAN levels differed in VASP by 0.03 eV, and 70 formation energies by 0.05 (root mean squares; 2 and 4% of the gap). From each method's conduction edge, 136 levels lay on average 0.53 eV higher in r²SCAN than in the RPA with G₀W₀'s edge, and 0.38 higher in HSE06 (20 and 14% of G₀W₀'s gap). DD-PBE0's and HISS's differed from the RPA's by 2 and 4% of it (root mean squares), though their gaps are 19 and 23% wider. None of those was a one-electron level, or that of a hydroxyl's own search. The following tests are of the same methods in amorphous In–Ga–Zn oxides, and not in this film. At 34 sites r²SCAN's search was repeated with twice the effort and another seed. Of their 60 forms, 49 kept their energy within 0.05 eV. Seven came out lower, by up to 0.4 eV (about 30% of r²SCAN's gap), and four higher, by up to 0.75. Forms in five compositions were relaxed again in cells eight times as large, in r²SCAN at the lower cutoff and with no new search. Some bare vacancies then gave their electrons to the band, and fell by 0.4 to 1.5 eV (30% of r²SCAN's gap or more), so the small cell can hold forms that a film wouldn't. They were all three neutral ones whose filled level lay within 0.3 eV of the conduction edge, three of 13 from there to 0.7, and seven of nine at +1 within 0.6, but none of 13 deeper forms. With electrons kept at the defect, 39 levels moved by 0.05 eV (root mean square; 4% of that gap), and 81 formation energies by 0.06, but 20 others, in which more than five atoms move over 0.5 Å, by 0.18 (15%). Where the ionised vacancy barely stays at its site, how far it settles depends on the search. ", "lab_check": "Nothing that this method gives for defects in this film has been checked against measurements. Against six measured amorphous oxides with Sn or Mg, HSE06's gaps were on average 31% too narrow, and HISS's and DD-PBE0's 12 and 15% off (root mean squares). What follows is of the same method in oxides of In, Ga and Zn alone. We found no measured thermodynamic level or formation energy of this defect in an amorphous film, so those and their trends with composition are unchecked. In crystalline ZnO, each method makes the vacancy deep, with no stable +1 charge, as is observed. Its filled level's depth there was 32% (1.0 eV) less than its absorption peak's energy in HSE06, which misses our bar of 0.8 eV, and 9 to 11% less in DD-PBE0 and HISS. With no bar set, 53 neutral vacancies' filled levels in amorphous InGaZnO₄ were compared with the mean optical depths of states in two sorts of transistor, which were put down to vacancies only by comparison with DFT. On average HSE06's were 17 and 31% too shallow, DD-PBE0's 36 and 13% too deep, and HISS's within 15%. HSE06's gap of amorphous InGaZnO₄ is 21% under measured ones, and DD-PBE0's and HISS's are 8 to 9% over.", "cell": {"atoms": "In56 Si4 O92", "side_Å": 12.67, "film's_density_g/cm³": 6.66}, "site": "cell 5, site 119 (In3), an O that was chosen at random, apart from its cell's others", "that_O_in_the_perfect_film": {"its_metals_(and_how_many_O_each_has)": "In at 2.00 Å (6 O), In at 2.12 Å (6 O), In at 2.12 Å (6 O)", "Bader_charge_e": -1.23, "electron's_potential_energy_over_the_mean_at_O_eV": 0.53, "atoms_within_3.5_Å_xyz": "O 0.00 0.00 0.00; In 1.39 -0.66 -1.28; In -1.77 -0.78 -0.85; In 0.03 -1.18 1.76; O -1.15 2.47 -0.09; O -1.63 -2.26 0.73; O -0.99 0.41 2.68; O -0.39 -2.19 -1.88; O 1.24 -2.64 0.24; O -3.10 0.08 0.60; O 0.62 0.18 -3.16; In -2.11 1.94 1.67; O 2.12 -1.47 2.09; O 3.25 0.49 -1.12; O -2.36 0.60 -2.51"}, "cell's_gap_eV": {"r²SCAN": 1.08, "HSE06": 2.08, "DD-PBE0": 2.79, "HISS": 3.02, "HSE06, relaxed": 2.14}, "calculated_static_permittivity_in_the_correction": 15.2, "charges": [{"charge": "+2", "starting_structures": "28, of which 1 went to another place or bonding", "has_settled_at_another_O_site": {"its_metals_(and_how_many_O_each_has)": "In at 2.12 Å (5 O), In at 2.25 Å (5 O), In at 2.27 Å (6 O), In at 2.28 Å (5 O)", "Bader_charge_e": -1.29, "electron's_potential_energy_over_the_mean_at_O_eV": 0.34}, "from_the_chosen_site_Å": 5.54, "film's_change": {"furthest_move": "O by 3.16 Å", "move_over_0.5_Å": "2 O", "bonds_broken": "3 In–O and 1 Si–O", "bonds_made": "3 In–O"}, "atoms_within_3.5_Å_xyz": "O -0.28 0.24 -1.60; In -0.31 -1.81 -1.05; O 0.05 0.22 2.23; O 1.42 -1.93 0.25; In 1.44 1.32 -1.62; In 1.99 -0.47 1.57; In -1.90 -0.49 1.70; O 0.99 2.52 -0.02; O -1.64 -2.23 0.55; O -3.37 0.14 0.28; O -2.08 -1.71 -2.16; O 2.95 -0.11 -1.81", "formation_energy_eV": {"r²SCAN": 0.53, "HSE06": 0.65, "DD-PBE0": 1.28, "HISS": 1.65, "HSE06, relaxed": 0.69}, "of_which_the_images'_correction_in_r²SCAN_eV": 0.28, "formation_energy_at_the_chosen_site,_before_it_settles_eV": {"r²SCAN": 1.59, "HSE06": 1.86, "DD-PBE0": 2.5, "HISS": 3.08, "HSE06, relaxed": 1.82}}, {"charge": "+1", "starting_structures": "5, of which 3 gave electrons to the conduction band", "trapped_electrons": {"of_the_highest_filled_level": "In with 5 O has 26% (and gains 0.37 e), In with 5 O has 5% (and gains 0.11 e)", "closest_of_those_metals": "In–In at 3.25 Å, against 3.19 in the perfect film"}, "film's_change": {"furthest_move": "O by 0.36 Å"}, "trapped_electrons'_Kohn–Sham_level_eV": {"r²SCAN": -0.2, "HSE06": -0.57, "DD-PBE0": -1.21, "HISS": -1.02, "HSE06, relaxed": -0.66}, "formation_energy_eV": {"r²SCAN": 2.81, "HSE06": 2.82, "DD-PBE0": 3.16, "HISS": 3.61, "HSE06, relaxed": 2.86}, "of_which_the_images'_correction_in_r²SCAN_eV": 0.1}, {"charge": "0", "starting_structures": "28, of which 4 gave electrons to the conduction band", "trapped_electrons": {"of_the_highest_filled_level": "In with 5 O has 20% (and gains 0.55 e), In with 5 O has 10% (and gains 0.29 e)", "closest_of_those_metals": "In–In at 3.03 Å, against 3.19 in the perfect film"}, "film's_change": {"furthest_move": "O by 1.26 Å", "move_over_0.5_Å": "1 O", "bonds_broken": "1 Si–O", "bonds_made": "1 In–O"}, "atoms_within_3.5_Å_xyz": "In 1.37 -0.51 -0.80; In -1.65 -0.73 -0.85; In -0.06 -1.26 2.00; O 1.72 -0.38 1.63; O -1.03 2.17 -0.10; O -1.55 -2.18 0.80; O -1.21 0.34 2.66; O -0.45 -2.33 -1.77; O 1.27 -2.75 0.50; O -3.11 0.06 0.56; O 0.56 0.11 -3.15; In -2.14 2.01 1.70; O 3.27 0.53 -1.06", "trapped_electrons'_Kohn–Sham_level_eV": {"r²SCAN": 0.09, "HSE06": -0.21, "DD-PBE0": -0.81, "HISS": -0.46, "HSE06, relaxed": -0.59}, "formation_energy_eV": {"r²SCAN": 2.92, "HSE06": 2.84, "DD-PBE0": 2.88, "HISS": 3.42, "HSE06, relaxed": 2.8}}], "level_(+2/0)_from_the_conduction_edge_eV": {"r²SCAN": 1.2, "HSE06": 1.1, "DD-PBE0": 0.8, "HISS": 0.89, "HSE06, relaxed": 1.05}, "stable_charge_at_the_conduction_edge,_before_any_hop": {"r²SCAN": "+2", "HSE06": "+2", "DD-PBE0": "+2", "HISS": "+2", "HSE06, relaxed": "+2"}, "those_methods_agree_on_it": true, "levels_with_every_charge_at_the_chosen_site_eV": {"(+2/0)": {"r²SCAN": 0.66, "HSE06": 0.49, "DD-PBE0": 0.19, "HISS": 0.17, "HSE06, relaxed": 0.49}, "(+2/+1)": {"r²SCAN": 1.22, "HSE06": 0.96, "DD-PBE0": 0.66, "HISS": 0.53, "HSE06, relaxed": 1.04}, "(+1/0)": {"r²SCAN": 0.11, "HSE06": 0.02, "DD-PBE0": -0.27, "HISS": -0.18, "HSE06, relaxed": -0.07}}, "correlation_energy_U_there,_the_second_electron's_level_less_the_first's_eV": {"r²SCAN": -1.11, "HSE06": -0.94, "DD-PBE0": -0.93, "HISS": -0.71, "HSE06, relaxed": -1.11}, "notes": ["At charge +1, in r²SCAN and HSE06, the highest filled level lies over the conduction edge or within 0.6 eV of it, so in a larger cell the band may take its electrons.", "At charge 0, in r²SCAN and HSE06, the highest filled level lies over the conduction edge or within 0.3 eV of it, so in a larger cell the band may take its electrons.", "At charge 0, r²SCAN's search found a way under 0.2 eV high on which it gives electrons to the conduction band."], "note_on_the_runs": "A run of rough relaxations has up to four, with the time of all and the steps of the longest.", "run_times": ["rough r²SCAN relaxations of a search, in our DFT code, 30 runs (151 to 152 atoms): 75 to 1,636 s each on 4 vCPUs (AMD EPYC, Intel Xeon).", "relaxations with a learned potential, and not DFT, 2 runs (151 atoms): 3 to 4 s each on one shared H100.", "r²SCAN relaxation and single point, in our DFT code, 7 runs (151 to 152 atoms): 143 to 385 s each on 8 vCPUs (AMD EPYC, Intel Xeon).", "single points in HSE06, DD-PBE0, HISS, with the search for lower states, in our DFT code, 5 runs (151 to 152 atoms): 575 to 2,525 s each on 16 vCPUs (AMD EPYC, Intel Xeon).", "HSE06 relaxation and single point, in our DFT code, 5 runs (151 to 152 atoms): 365 to 1,080 s each on 16 vCPUs (AMD EPYC).", "the molecule O₂ in each method, in our DFT code (2 atoms): 72 s on one H200.", "r²SCAN force constants by finite differences, in our DFT code (152 atoms): 163 s on 8 vCPUs (AMD EPYC).", "single points in r²SCAN, HSE06, DD-PBE0, HISS, with the search for lower states, in our DFT code (152 atoms): 107 s on one H100.", "single points in HSE06, with the search for lower states, in our DFT code (152 atoms): 35 s on one H100."]}